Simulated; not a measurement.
{"formula": "MnNi8", "space_group": "I4/mmm", "property": "optical response and colour of a metal", "method": {"name": "r²SCAN", "program": "dft", "known_error": "In our tests on 21 metals, its reflectance near 633 nm missed the measured one by 4 percentage points in the median, but by 19 to 28 in copper, TiN and AuAl₂, and in an earlier test by 38 in VN."}, "notes": ["The spectrum is that of independent particles, without local fields or spin–orbit coupling. The free electrons' damping isn't calculated, but taken as 0.1 eV. The transitions between bands are smeared by 0.1 eV, and their lifetimes, which would smooth peaks and dips, are left out.", "A reflectance is a flat surface's at normal incidence, and the colour is that of its mirror reflection in daylight. They and ε are means over polarisations. The film is free-standing and has that mean ε, and the sunlight is AM1.5G. The sphere is far smaller than the wavelength, and a value for a range is a mean over photon energy.", "These are the figures of the magnetic order that is given, and can change much with that order. The plasma energy and colour can be far off if the moments are false.", "The lowest plasmon is taken as the first energy at which ε₁ rises through zero with an ε₂ under 2, or under 5 if that zero is sharp. The strongest peak of energy loss can lie far higher. Over 8 eV ε₁ often grazes zero, so the plasmon can be many eV wide, and another zero could have counted. Its energy hasn't been tested against measurement.", "The remaining notes are on the crystal's structure and ground state.", "r²SCAN can give a metal moments that are too large, or that the real one lacks, and can choose the wrong order."], "values": {"unscreened_plasma_energy_of_free_electrons_eV": 5.91, "polarisation_of_plasmon_and_onset": "none, as they are those of the mean ε", "lowest_plasmon_eV": 11.77, "interband_onset_eV": null, "reflectance_percent": {"450 nm": 63, "550 nm": 66, "633 nm": 62, "650 nm": 62}, "permittivity_at_633_nm": {"ε1": -6.0, "ε2": 26}, "interband_ε2": {"0.5 eV": 61, "0.75 eV": 38, "1 eV": 32, "1.25 eV": 27, "1.5 eV": 26, "2 eV": 26, "3 eV": 14, "5 eV": 4.7}, "plasmonic_quality_−ε1/ε2_at_633_nm": 0.23, "colour_CIELAB": {"L*": 84, "a*": -2, "b*": 2, "C*": 3}, "sunlight_absorbed_by_an_opaque_piece_percent": 32, "daylight_through_a_10_nm_film_percent": 17, "width_of_hyperbolic_range_eV": 0.0, "absorption_of_a_small_sphere_in_water_um2_per_um3": {"400 to 700 nm": 13, "700 to 1350 nm": 4.5}, "mean_interband_ε2_from_800_to_2500_nm": 34}, "structure": {"cell": {"a": 7.45, "c": 3.503}, "sites": [["Mn", "2a", 0, 0, 0], ["Ni", "8h", 0.3315, 0.3315, 0], ["Ni", "8i", 0.3353, 0, 0]], "relaxed_in": "r²SCAN", "starting_structure": "a calculated one from the Alexandria database"}, "ground_state": {"method": "r²SCAN", "program": "dft", "energy_above_hull_meV_per_atom": 12, "magnetic_order": "ferromagnetic"}, "notes_on_the_results": {"notes": ["The free electrons' plasma energy is 5.91 eV (5.9 across c and 6.0 along c). The mean ε₁ first rises through zero at 5.04 eV, but with an ε₂ of 4.9 that is too damped to count as a plasmon. With such a loss a zero counts only if its width is under a fifth of its energy, and this one's width is 1.06 eV. The lowest zero that is sharp, or has little loss, is the plasmon at 11.77 eV.", "Up to 8 eV, the mean ε₂ of the transitions between bands has local peaks of 9.0 at 5.4 eV and 3.6 at 7.5 eV. It is already over 1 at 0.3 eV, the lowest energy that is looked at, so no onset is given. A clear window, in which it stays under 1 just above the plasmon, is looked for only where the plasmon lies under 5 eV.", "At 633 nm, depending on the polarisation, it reflects 61% across c and 65% along c, a contrast of 4 points.", "Between 0.5 and 5 eV, a small sphere of it in water absorbs with its most prominent peak at 4.76 eV, where its cross-section for each volume is 97 μm² per μm³ and ε is −2.2 + 4.9i. The sphere's plasmon needs ε₁ near −3.5 and a small ε₂."]}, "run_times": {"this_property": ["r²SCAN single point with independent-particle optics (9 atoms, 1,029 k-points, 78 empty bands, spin-polarised): 38 min on 4 vCPUs (AMD EPYC)."]}}